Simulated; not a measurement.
{"formula": "Li2CdPb", "space_group": "F-43m", "property": "relaxed structure and formation energy", "method": {"name": "r²SCAN", "program": "dft", "known_error": "On alloys and other crystals with few anions or none in our tests, it missed measured formation enthalpies by 0.05 eV per atom and volumes by 1.5% on average. Its competing phases and elements may have used one too. Put on one zero, their energies agreed within 0.13 meV per atom in nine of ten, but about one magnetic run in fifty ended in another state."}, "notes": ["A learned potential took the relaxation's first steps, and DFT finished it. No distortion of lower symmetry was looked for, except any that an order of spins or orbitals brings, so the crystal may be unstable against one.", "The values with spin–orbit coupling rest on a further run, with no atom moved. All the others leave it out.", "The hull is built from a list of measured and predicted phases of these elements, in the same method. Most of those were relaxed by a learned potential and then loosely by DFT, which in a few left the potential's cell as it was.", "Without spin–orbit coupling, which lowers free atoms of Tl, Pb, Bi and Po, the cohesive energy is too high.", "The states at the Fermi level are averaged over about 0.1 eV.", "A label such as Li1 counts that element's sites, in the structure's order.", "The formation energy is relative to bcc Li, hcp Cd and fcc Pb."], "values": {"formation_energy_eV_per_atom": -0.3, "energy_above_hull_meV_per_atom": 11, "cohesive_energy_eV_per_atom": 2.06, "band_gap_eV": 0.0, "states_at_fermi_level_per_eV_per_atom": 0.11, "unenhanced_sommerfeld_coefficient_mJ_per_K2_per_mol_of_atoms": 0.25, "density_g_per_cm3": 6.69, "volume_Å3_per_atom": 20.68, "magnetic_order": "none", "formation_energy_with_spin_orbit_eV_per_atom": -0.307, "band_gap_with_spin_orbit_eV": 0.0, "states_at_fermi_level_with_spin_orbit_per_eV_per_atom": 0.1, "dimensions_of_bonding": 3, "is_polar": false, "nearest_neighbours_Å": {"Li–Cd": 3.0, "Li–Li": 3.0, "Li–Pb": 3.0}, "neighbours": {"Li1": "4 Li at 3.00 Å, 4 Pb at 3.00 Å and 6 Cd at 3.46 Å", "Li2": "4 Cd at 3.00 Å, 4 Li at 3.00 Å and 6 Pb at 3.46 Å", "Cd": "10 Li (4 at 3.00 and 6 at 3.46 Å) and 4 Pb at 3.00 Å", "Pb": "10 Li (4 at 3.00 and 6 at 3.46 Å) and 4 Cd at 3.00 Å"}, "lowest_mixture_of_other_formulas": [{"formula": "Li3CdPb", "space_group": "Cmcm", "share_of_atoms": 0.5, "formation_energy_eV_per_atom": -0.356, "structure_is_by_analogy": true}, {"formula": "LiPb", "space_group": "Pm-3m", "share_of_atoms": 0.3, "formation_energy_eV_per_atom": -0.319, "structure_is_from": "the Materials Project"}, {"formula": "LiCd3", "space_group": "P6_3/mmc", "share_of_atoms": 0.2, "formation_energy_eV_per_atom": -0.188, "structure_is_from": "the Materials Project"}], "energy_above_that_mixture_meV_per_atom": 11}, "measured": ["Measured: volume 19.97 Å³/atom (diffraction)."], "structure": {"cell": {"a": 6.917}, "sites": [["Li", "4a", 0, 0, 0], ["Li", "4c", 0.25, 0.25, 0.25], ["Cd", "4b", 0.5, 0.5, 0.5], ["Pb", "4d", 0.75, 0.75, 0.75]], "relaxed_in": "r²SCAN", "before_relaxation": {"source": "a calculated one from the Materials Project", "space_group": "F-43m", "cell": {"a": 6.844}, "sites": [["Li", "4a", 0, 0, 0], ["Li", "4c", 0.25, 0.25, 0.25], ["Cd", "4b", 0.5, 0.5, 0.5], ["Pb", "4d", 0.75, 0.75, 0.75]]}}, "notes_on_the_results": {"notes": ["Another structure of this formula, one from the Materials Project in space group Fm-3m, is level with the crystal, and its volume is about 5% smaller.", "The relaxed crystal is itself among the listed phases, one from the Materials Project, and the Materials Project or the COD lists a sample in its space group.", "No moments survive from a start with parallel spins.", "It has no gap, as the valence and conduction bands overlap, by at least 0.56 eV.", "With spin–orbit coupling it has no gap, as the valence and conduction bands overlap by at least 1.01 eV. Without it there is none, as they overlap by at least 0.56 eV. The two overlaps come from different k-points, so a change in them needn't all be the coupling's."]}, "run_times": {"relaxation_and_ground_state": ["r²SCAN single point, 3 runs (4 atoms): from 5 s (7×7×7 k-mesh, spin-polarised, light settings) to 6 s (5×5×5 k-mesh, spin-polarised) on 4 vCPUs (AMD EPYC), summing to 16 s.", "r²SCAN relaxation, 2 runs (4 atoms): 6 s (8×8×8 k-mesh, 2 steps) and 16 s (14×14×14 k-mesh, 5 steps) on 4 vCPUs (AMD EPYC).", "r²SCAN single point with band energies, 4 runs (4 atoms, 8×8×8 k-mesh): from 5 s (bands at 26 k-points) to 10 s (bands at 298 k-points) on 4 vCPUs (AMD EPYC), summing to 29 s.", "r²SCAN single point with density of states (4 atoms, 12×12×12 k-mesh): 8 s on 4 vCPUs (AMD EPYC).", "r²SCAN+SOC single point with density of states (4 atoms, 12×12×12 k-mesh): 23 s on 16 vCPUs (AMD EPYC).", "r²SCAN+SOC single point with band energies (4 atoms, 12×12×12 k-mesh, bands at 8 k-points): 16 s on 4 vCPUs (AMD EPYC).", "Together these used 12 vCPU-minutes."]}}